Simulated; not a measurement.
{"formula": "SrSnSiO5", "space_group": "C2/c", "property": "relaxed structure and formation energy", "method": {"name": "r²SCAN", "program": "dft", "known_error": "On oxides and halides in our tests, it missed measured formation enthalpies by 0.07 eV per atom and volumes by 1% on average. Its competing phases and elements may have used any of our builds. Put on one zero, their energies agreed within 0.13 meV per atom in nine of ten, but about one magnetic run in fifty ended in another state."}, "notes": ["A learned potential took the relaxation's first steps, and DFT finished it. No distortion of lower symmetry was looked for, except any that an order of spins or orbitals brings, so the crystal may be unstable against one.", "The values with spin–orbit coupling rest on a further run, with no atom moved. All the others leave it out.", "The hull is built from a list of measured and predicted phases of these elements, in the same method. Most of those were relaxed by a learned potential and then loosely by DFT, which in a few left the potential's cell as it was.", "A label such as O1 counts that element's sites, in the structure's order.", "Our list of phases has no other structure of this formula, so none was compared.", "The gap in r²SCAN is typically 20 to 30% too narrow, by our tests."], "values": {"formation_energy_eV_per_atom": -2.738, "energy_above_hull_meV_per_atom": 7, "cohesive_energy_eV_per_atom": 5.73, "band_gap_eV": 4.0, "gap_is_direct": false, "least_direct_gap_eV": 4.16, "density_g_per_cm3": 5.05, "volume_Å3_per_atom": 12.92, "magnetic_order": "none", "formation_energy_with_spin_orbit_eV_per_atom": -2.735, "band_gap_with_spin_orbit_eV": 4.0, "least_direct_gap_with_spin_orbit_eV": 4.17, "dimensions_of_bonding": 3, "is_polar": false, "nearest_neighbours_Å": {"Si–O": 1.64, "Sn–O": 1.95, "Sr–O": 2.37}, "neighbours": {"Sr": "9 O (7 at 2.37 to 2.76 and 2 at 3.26 Å) and 1 Si at 3.18 Å [2 more O at 3.72 Å]", "Sn": "6 O (2 at 1.95, 2 at 2.12 and 2 at 2.13 Å) [SnO₆ octahedron, angles 86 to 94°]", "Si": "4 O (2 at 1.64 and 2 at 1.65 Å) [SiO₄ tetrahedron, angles 105 to 112°]", "O1": "2 Sn at 1.95 Å (136° apart) and 1 Sr at 2.37 Å", "O2": "1 Si at 1.65 Å, 1 Sn at 2.12 Å (Si–O–Sn 128°) and 2 Sr at 2.55 and 2.76 Å", "O3": "1 Si at 1.64 Å, 1 Sn at 2.13 Å (Si–O–Sn 143°) and 2 Sr at 2.53 and 3.26 Å"}, "shortest_distances_of_other_pairs_Å": {"Sn–Si": 3.39, "Sr–Sn": 3.49, "Sn–Sn": 3.61}, "lowest_mixture_of_other_formulas": [{"formula": "SrSiO3", "space_group": "C2/c", "share_of_atoms": 0.625, "formation_energy_eV_per_atom": -3.271, "structure_is_from": "the Materials Project"}, {"formula": "SnO2", "space_group": "P4_2/mnm", "share_of_atoms": 0.375, "formation_energy_eV_per_atom": -1.869, "structure_is_from": "the Materials Project"}], "energy_above_that_mixture_meV_per_atom": 7}, "structure": {"cell": {"a": 6.823, "b": 9.149, "c": 7.228, "beta": 113.55}, "sites": [["Sr", "4e", 0, 0.3383, 0.25], ["Sn", "4a", 0, 0, 0], ["Si", "4e", 0, 0.686, 0.25], ["O", "4e", 0, 0.079, 0.25], ["O", "8f", 0.1, 0.2109, 0.6223], ["O", "8f", 0.1796, 0.4239, 0.9085]], "relaxed_in": "r²SCAN", "before_relaxation": {"source": "a calculated one from the Alexandria database", "space_group": "C2/c", "cell": {"a": 6.916, "b": 9.247, "c": 7.317, "beta": 113.64}, "sites": [["Sr", "4e", 0, 0.3386, 0.25], ["Sn", "4a", 0, 0, 0], ["Si", "4e", 0, 0.6857, 0.25], ["O", "4e", 0, 0.0801, 0.25], ["O", "8f", 0.1001, 0.2117, 0.6224], ["O", "8f", 0.1787, 0.4249, 0.9074]]}}, "notes_on_the_results": {"notes": ["Through its 9 O, Sr shares edges with 4 Sr, 4 Sn and 3 Si, and corners with 2 Sn and 2 Si. Through its 6 O, Sn shares edges with 4 Sr, and corners with 2 Sr, 2 Sn (Sn–O–Sn 136°) and 4 Si. Through its 4 O, Si shares edges with 3 Sr, and corners with 2 Sr and 4 Sn.", "The formation energy is relative to fcc Sr (ferromagnetic in r²SCAN, unlike the real metal; the moments lower that metal by about 8 meV per Sr atom), grey Sn, diamond Si and O₂ molecules.", "No moments survive from a start with parallel spins.", "The band gap is indirect, from the zone-boundary point k = (0.5, 0.5, 0) to Γ. The least direct gap lies at Γ. Here k is in the reciprocal axes of the conventional cell."]}, "run_times": {"relaxation_and_ground_state": ["The learned potential PET-MAD, first guess at the structure, which DFT may not use (16 atoms): 14 s on 4 vCPUs (AMD EPYC).", "r²SCAN single point, 2 runs (16 atoms): 9 s (30 k-points) and 16 s (48 k-points, spin-polarised) on 4 vCPUs (AMD EPYC).", "r²SCAN single point (16 atoms, 192 k-points): 7 s on 16 vCPUs (AMD EPYC).", "r²SCAN relaxation (16 atoms, 48 k-points, 5 steps): 6 s on 16 vCPUs (AMD EPYC).", "r²SCAN single point with band energies (16 atoms, 48 k-points, bands at 117 k-points): 12 s on 16 vCPUs (AMD EPYC).", "r²SCAN single point with band energies (16 atoms, 48 k-points, bands at 27 k-points): 15 s on 4 vCPUs (AMD EPYC).", "r²SCAN+SOC single point with band energies (16 atoms, 30 k-points, bands at 12 k-points): 10 s on 16 vCPUs (AMD EPYC).", "Together these used 13 vCPU-minutes."]}}